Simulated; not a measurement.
{"formula": "MnFe3Sn2(PO4)6", "space_group": "R3", "property": "refractive index and optical absorption", "method": {"name": "r²SCAN+U by independent particles, moved to HSE06's gap, without excitons, local fields, phonons or spin–orbit coupling", "program": "dft", "known_error": "We have no test on magnets, and in our tests on 54 other crystals with direct gaps over 1.2 eV, it missed the refractive index measured below the gap by 3% on average."}, "notes": ["In a magnet one shift for all transitions is crude, and those within an ion's own shell, which colour many such crystals, are missing.", "The onsets share the error of HSE06's gap. In our tests on 44 magnetic insulators of 3d metals, HSE06 missed the measured gap, mostly an edge of absorption, by 0.7 eV on average, and was usually too wide.", "Coordinates of k are in the reciprocal axes of the conventional cell.", "The remaining notes are on the crystal's structure and ground state.", "In our tests on oxides, the gap in r²SCAN with a U missed measured ones by 0.5 eV on average, and was about as often too wide as too narrow.", "r²SCAN+U can choose the wrong magnetic order, or give one to a crystal that really has none."], "caution": "Some of these results are doubtful; see the notes after them.", "values": {"refractive_index_at_long_wavelengths": 1.84, "electronic_permittivity": 3.38, "refractive_index_at_589_nm": 1.95, "refractive_index_at_589_nm_by_polarisation": {"across c": 1.97, "along c": 1.9}, "birefringence_at_long_wavelengths": 0.111, "birefringence_at_589_nm": 0.073, "abbe_number": null, "onset_of_direct_absorption_at_1_per_μm_eV": 1.32, "onset_above_band_gap_eV": 0.08, "onset_of_direct_absorption_at_10_per_μm_eV": 1.32, "direct_absorption_at_589_nm_per_μm": 0.53, "efficiency_of_an_ideal_solar_cell_0.5_μm_thick_by_direct_absorption_percent": 10.0}, "structure": {"cell": {"a": 8.715, "c": 20.183}, "sites": [["Mn", "3a", 0, 0, 0.0032], ["Fe", "3a", 0, 0, 0.1959], ["Fe", "3a", 0, 0, 0.5026], ["Fe", "3a", 0, 0, 0.6955], ["Sn", "3a", 0, 0, 0.3492], ["Sn", "3a", 0, 0, 0.8482], ["P", "9b", 0.0278, 0.3633, 0.7636], ["P", "9b", 0.0317, 0.6689, 0.2665], ["O", "9b", 0.0179, 0.2049, 0.1555], ["O", "9b", 0.0045, 0.7841, 0.6641], ["O", "9b", 0.0036, 0.1768, 0.7788], ["O", "9b", 0.0001, 0.8325, 0.2738], ["O", "9b", 0.1108, 0.4413, 0.6985], ["O", "9b", 0.147, 0.6897, 0.2071], ["O", "9b", 0.1659, 0.5005, 0.0912], ["O", "9b", 0.16, 0.6721, 0.5841]], "relaxed_in": "r²SCAN+U (U = 1.7 eV on Mn and 2.5 eV on Fe)", "starting_structure": "a calculated one from the Materials Project"}, "ground_state": {"method": "r²SCAN+U", "program": "dft", "energy_above_hull_meV_per_atom": 88, "magnetic_order": "ferrimagnetic"}, "notes_on_the_results": {"notes": ["Every transition is moved up by 0.52 eV, which makes the least direct gap 1.32 eV, as in HSE06. The band gap in HSE06 is 1.24 eV, and without a phonon or the flip of a spin nothing is absorbed between the two.", "The transition across r²SCAN+U's least direct gap, at the zone-boundary point k = (0.5, 0, 0.5), is weak: its Kane energy 2|p|²/m is 0.03 eV, as a mean over polarisations (0.00 across c and 0.08 along c). No transition at that point up to 3.0 eV higher has a mean Kane energy of 1 eV. But absorption is strong just above that gap, so the transition across the least direct gap doesn't describe the edge.", "Some polarisation reaches 1 per μm at 1.32 eV, but from 1.40 to 2.10 eV none does, and only at 2.15 eV do they all. By axis, it is first reached at 2.11 eV across c and 1.32 eV along c. In between, the strongest absorption falls back to 0.00 per μm, at 1.62 eV.", "Up to 8 eV, the mean ε₂, smoothed by 0.1 eV, has 8 peaks, of which the lowest in energy and the most prominent are 0.33 at 2.3 eV, 1.5 at 4.0 eV, 1.1 at 5.6 eV and 1.4 at 7.6 eV.", "Light of 589 nm lies above the direct gap, so the index there is the real part of a complex one, which we haven't tested and which can change fast with the wavelength. The mean index rises by 0.0350 from 656 to 486 nm, for an Abbe number of 27.2, which doesn't count, since the crystal absorbs at or near those wavelengths.", "Sunlight (AM1.5G) offers 38.0 mA/cm² above the band gap of 1.24 eV, of which a film 500 nm thick on a mirror, with no reflection at its front, absorbs 11.9 by direct transitions. With only the radiative loss of a perfect absorber with that gap, a film's efficiency would be 10.0%.", "A weaker band lies below the main absorption, and the onset at 1 per μm may be either's."]}, "run_times": {"this_property": ["HSE06 single point with band energies (36 atoms, 16 k-points, bands at 4 k-points, spin-polarised): 2.3 min on 16 vCPUs (AMD EPYC).", "r²SCAN+U single point with independent-particle optics (36 atoms, 108 k-points, 252 bands, k·p interpolation between the k-points, spin-polarised): 1.7 min on 16 vCPUs (AMD EPYC).", "r²SCAN+U single point with independent-particle optics (36 atoms, 108 k-points, 1 k-point for the optics, 65 empty bands, spin-polarised): 94 s on 16 vCPUs (AMD EPYC).", "Together these used 89 vCPU-minutes."]}}